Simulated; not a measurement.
{"material": "amorphous Hf₀.₈Ba₀.₂O₁.₈ on 4H-SiC", "family": "amorphous insulators on GaN and silicon carbide", "design": {"channel": "4H-SiC", "host": "Hf", "guest": "Ba", "share": 0.2, "nitrogen": 0}, "what": "one cell of amorphous Hf₀.₈Ba₀.₂O₁.₈", "formula": "Ba7Hf28O63", "method": "Quenched from the melt with the learned potential PET-MAD, which also gave the vibrations, and relaxed with its cell in r²SCAN (our DFT code). The gap with vibrations is from one snapshot, so its difference from the gap at rest is noisy. A gap is at Γ. It passes over one filled level for every 20 anions, and up to as many empty ones that are spread over fewer than ten atoms. The optical permittivity is from r²SCAN in VASP.", "check_against_measurements": {"summary": "Barriers for holes were compared with 18 photoemission values from three groups, mostly of simple oxides on GaN. A change of insulator within one group's values was 0.63 eV off, against 1.03 eV for predicting no change, but among the metal oxides alone it was hardly better than predicting no change. Barriers for electrons failed the same check (1.6 eV off, no better than no change), and oxynitrides, the interface's own dipole and the other properties are unchecked.", "properties": {"barrier for holes": {"bar": "missed, with an error in a change of 0.63 eV, where 0.5 was allowed and predicting no change gives 1.03", "least_change_taken_as_resolved": "0.65 eV"}}, "failed": {"barrier for electrons": "an error in a change of 1.63 eV, against a bar of 0.50 and 1.60 for predicting no change"}}, "known_limit": "Against 12 measured cases on GaN and SiC, ten of this method's conduction edges were within about 0.8 eV, as often high as low. MgO's was about 3 eV too low, and that of an oxide of Al and Ti 1.5 eV too high. So a change in the barrier for electrons between insulators was no better than predicting none.", "caveats": ["By our own rule, a cell is partly crystallised if its cations' strongest Bragg peak is over half a perfect crystal's. Glassy ones have 0.15 to 0.4 of it, and some lie between.", "The hybrid's gaps of these glasses can miss those of real films by about 2 eV either way. Silica's is 9.9 eV against a measured 8.9 (Afanas'ev and Stesmans, 2000), and MgO's barriers on GaN are 2.3 eV for holes and 0.1 for electrons, against a measured 1.2 and 2.8 (Supardan and colleagues, 2019)."], "quench_ps": 13.8, "partly_crystallised": false, "density_g_cm3": 7.968, "optical_permittivity_zz": 3.813, "gap_ev": {"r2scan": 4.335, "hse06": 5.342, "dielectric_dependent_pbe0": 6.204, "dielectric_dependent_pbe0_with_vibrations": 5.846}, "cations": {"Ba": {"anions_around": 6.143, "median_bond_angstrom": 2.788}, "Hf": {"anions_around": 6.214, "median_bond_angstrom": 2.098}}, "largest_force_left_ev_angstrom": 0.024, "structure_from_learned_potential": {"lattice_angstrom": [[11.442, 0.0, 0.0], [0.0, 11.442, 0.0], [0.0, 0.0, 11.442]], "sites_fractional": [["O", 0.5425, 0.5702, 0.8055], ["Hf", 0.3208, 0.0081, 0.4739], ["Hf", 0.3794, 0.267, 0.6748], ["Hf", 0.9727, 0.8838, 0.8748], ["O", 0.024, 0.0713, 0.2485], ["O", 0.1679, 0.6215, 0.3905], ["O", 0.3482, 0.1962, 0.8427], ["Hf", 0.8789, 0.6928, 0.6758], ["Ba", 0.8074, 0.2175, 0.3305], ["Hf", 0.2569, 0.8833, 0.9882], ["O", 0.8363, 0.5447, 0.7633], ["O", 0.1245, 0.9661, 0.8766], ["Hf", 0.0168, 0.5496, 0.441], ["Hf", 0.5076, 0.4937, 0.6498], ["O", 0.1126, 0.3811, 0.4008], ["O", 0.8788, 0.4316, 0.9738], ["O", 0.0648, 0.5506, 0.0829], ["O", 0.6697, 0.5108, 0.5875], ["Hf", 0.7352, 0.9878, 0.067], ["O", 0.3078, 0.7572, 0.8482], ["Hf", 0.7387, 0.3016, 1.0], ["Ba", 0.1134, 0.4377, 0.8635], ["O", 0.5671, 0.0858, 0.7495], ["O", 0.6584, 0.7132, 0.9671], ["O", 0.2404, 0.159, 0.4208], ["Hf", 0.3517, 0.8709, 0.7237], ["O", 0.7829, 0.2109, 0.6205], ["O", 0.4211, 0.9917, 0.3329], ["O", 0.6724, 0.9836, 0.5798], ["Hf", 0.4959, 0.715, 0.9118], ["O", 0.9145, 0.9635, 0.0403], ["O", 0.5197, 0.8327, 0.7659], ["Hf", 0.1296, 0.9208, 0.2401], ["O", 0.7527, 0.3091, 0.8188], ["O", 0.2734, 0.8439, 0.1698], ["O", 0.6493, 0.4645, 0.9885], ["Hf", 0.4652, 0.8848, 0.2013], ["O", 0.4283, 0.1353, 0.5623], ["O", 0.3347, 0.3737, 0.0178], ["O", 0.395, 0.8671, 0.5555], ["O", 0.1311, 0.4896, 0.5906], ["Hf", 0.2891, 0.5261, 0.4761], ["O", 0.7263, 0.1492, 0.109], ["O", 0.2361, 0.2461, 0.2015], ["O", 0.3869, 0.4193, 0.7766], ["Ba", 0.2769, 0.5992, 0.1783], ["O", 0.3451, 0.9873, 0.8592], ["O", 0.0237, 0.1041, 0.7208], ["Ba", 0.0, 0.9663, 0.5425], ["O", 0.8296, 0.6114, 0.1037], ["O", 0.4351, 0.8393, 0.0257], ["Hf", 0.1886, 0.1034, 0.7855], ["O", 0.6404, 0.9177, 0.1877], ["O", 0.7381, 0.7815, 0.6814], ["O", 0.1323, 0.2035, 0.948], ["O", 0.6292, 0.9821, 0.9331], ["O", 0.2353, 0.9959, 0.6516], ["O", 0.492, 0.7384, 0.2768], ["Hf", 0.926, 0.4412, 0.1472], ["O", 0.9075, 0.4216, 0.5328], ["O", 0.3761, 0.4881, 0.3336], ["O", 0.5586, 0.2632, 0.9543], ["O", 0.0033, 0.19, 0.4691], ["O", 0.7649, 0.3717, 0.1689], ["Hf", 0.0148, 0.1241, 0.0686], ["Hf", 0.4767, 0.4318, 0.9289], ["Hf", 0.4948, 0.1021, 0.911], ["Hf", 0.774, 0.5825, 0.933], ["O", 0.8987, 0.7256, 0.9189], ["Ba", 0.578, 0.7729, 0.4922], ["Hf", 0.785, 0.3971, 0.6601], ["O", 0.4136, 0.6143, 0.5641], ["Hf", 0.9828, 0.7019, 0.0879], ["O", 0.8898, 0.1867, 0.9543], ["Hf", 0.1124, 0.2219, 0.3262], ["O", 0.175, 0.9283, 0.4044], ["Ba", 0.6227, 0.5746, 0.1968], ["O", 0.9624, 0.3277, 0.7285], ["O", 0.5603, 0.3142, 0.6599], ["Hf", 0.67, 0.934, 0.7478], ["O", 0.015, 0.7949, 0.2291], ["O", 0.9992, 0.2777, 0.167], ["O", 0.104, 0.7888, 0.9944], ["O", 0.9278, 0.5229, 0.2982], ["O", 0.4123, 0.0947, 0.0682], ["O", 0.9967, 0.8121, 0.7179], ["Hf", 0.8747, 0.1762, 0.7781], ["O", 0.9248, 0.6812, 0.5142], ["O", 0.1707, 0.0252, 0.0869], ["O", 0.1986, 0.2553, 0.6778], ["Hf", 0.0592, 0.3205, 0.5766], ["Hf", 0.284, 0.2109, 0.0448], ["Ba", 0.4273, 0.2648, 0.337], ["O", 0.834, 0.9884, 0.8043], ["O", 0.6209, 0.2052, 0.419], ["O", 0.445, 0.582, 0.019], ["O", 0.3731, 0.3857, 0.548], ["Hf", 0.6144, 0.1535, 0.5794]]}, "structure_after_r2scan": {"lattice_angstrom": [[11.309, 0.36, -0.245], [0.36, 10.956, -0.522], [-0.245, -0.522, 11.76]], "sites_fractional": [["O", 0.5533, 0.5692, 0.8208], ["Hf", 0.3323, 0.9877, 0.4786], ["Hf", 0.3724, 0.2692, 0.6823], ["Hf", 0.976, 0.8692, 0.8624], ["O", 0.0227, 0.0865, 0.2201], ["O", 0.1078, 0.6502, 0.4483], ["O", 0.3411, 0.2018, 0.8304], ["Hf", 0.901, 0.6535, 0.689], ["Ba", 0.7999, 0.2019, 0.3086], ["Hf", 0.2648, 0.8908, 0.9866], ["O", 0.8061, 0.5245, 0.7553], ["O", 0.0983, 0.9952, 0.8988], ["Hf", 0.9708, 0.5438, 0.4485], ["Hf", 0.4794, 0.5102, 0.667], ["O", 0.1204, 0.3986, 0.4373], ["O", 0.8925, 0.4313, 0.9649], ["O", 0.0802, 0.5612, 0.0918], ["O", 0.6265, 0.5175, 0.584], ["Hf", 0.7257, 0.9485, 0.0535], ["O", 0.3274, 0.7532, 0.8588], ["Hf", 0.7444, 0.2884, 0.9911], ["Ba", 0.1087, 0.4565, 0.8638], ["O", 0.5509, 0.0887, 0.7402], ["O", 0.6815, 0.7448, 0.9691], ["O", 0.229, 0.1143, 0.3559], ["Hf", 0.3546, 0.8322, 0.7057], ["O", 0.7746, 0.1867, 0.6162], ["O", 0.4384, 0.9863, 0.3473], ["O", 0.6713, 0.9553, 0.5793], ["Hf", 0.5078, 0.7336, 0.9204], ["O", 0.8996, 0.8993, 0.026], ["O", 0.5222, 0.8186, 0.7631], ["Hf", 0.1617, 0.9529, 0.2494], ["O", 0.7443, 0.2979, 0.814], ["O", 0.2892, 0.847, 0.1639], ["O", 0.6632, 0.4716, 0.992], ["Hf", 0.4771, 0.878, 0.2118], ["O", 0.4143, 0.1428, 0.5493], ["O", 0.342, 0.4032, 0.0265], ["O", 0.4252, 0.8576, 0.5528], ["O", 0.0432, 0.5151, 0.6314], ["Hf", 0.2475, 0.546, 0.5006], ["O", 0.7382, 0.1259, 0.0869], ["O", 0.2521, 0.3051, 0.2267], ["O", 0.3855, 0.4286, 0.7912], ["Ba", 0.2958, 0.6009, 0.1892], ["O", 0.329, 0.9847, 0.8561], ["O", 0.0265, 0.0844, 0.7003], ["Ba", 0.0163, 0.8943, 0.5266], ["O", 0.8503, 0.6335, 0.0932], ["O", 0.4486, 0.8751, 0.0312], ["Hf", 0.1859, 0.0998, 0.7833], ["O", 0.6504, 0.9049, 0.1891], ["O", 0.7545, 0.7616, 0.7115], ["O", 0.1425, 0.2236, 0.9464], ["O", 0.6232, 0.9793, 0.9173], ["O", 0.2425, 0.9747, 0.6473], ["O", 0.5039, 0.7264, 0.2785], ["Hf", 0.9426, 0.4564, 0.1316], ["O", 0.8655, 0.4062, 0.5223], ["O", 0.3518, 0.5254, 0.38], ["O", 0.5622, 0.2678, 0.9502], ["O", 0.0062, 0.201, 0.4425], ["O", 0.7886, 0.3652, 0.1514], ["Hf", 0.0339, 0.1271, 0.0474], ["Hf", 0.485, 0.4453, 0.9388], ["Hf", 0.4828, 0.1047, 0.9047], ["Hf", 0.7798, 0.5811, 0.9223], ["O", 0.9289, 0.6837, 0.8834], ["Ba", 0.6179, 0.7358, 0.4946], ["Hf", 0.7475, 0.3821, 0.652], ["O", 0.3504, 0.6479, 0.6267], ["Hf", 0.9965, 0.7307, 0.0809], ["O", 0.8991, 0.1768, 0.9427], ["Hf", 0.1119, 0.2409, 0.3133], ["O", 0.1974, 0.8967, 0.4041], ["Ba", 0.667, 0.5885, 0.1943], ["O", 0.9464, 0.3184, 0.7218], ["O", 0.5563, 0.3197, 0.6515], ["Hf", 0.6698, 0.9228, 0.746], ["O", 0.0444, 0.8231, 0.2218], ["O", 0.0358, 0.2929, 0.1499], ["O", 0.1181, 0.7884, 0.9788], ["O", 0.9075, 0.5236, 0.293], ["O", 0.4212, 0.1392, 0.0642], ["O", 0.0187, 0.7873, 0.7126], ["Hf", 0.875, 0.1638, 0.7658], ["O", 0.8701, 0.6804, 0.5214], ["O", 0.202, 0.0519, 0.0943], ["O", 0.1894, 0.2529, 0.6711], ["Hf", 0.0353, 0.318, 0.5808], ["Hf", 0.2807, 0.2484, 0.0674], ["Ba", 0.4241, 0.277, 0.3699], ["O", 0.8363, 0.9814, 0.7986], ["O", 0.6236, 0.1831, 0.421], ["O", 0.4655, 0.6111, 0.0313], ["O", 0.3435, 0.405, 0.5737], ["Hf", 0.6091, 0.1309, 0.5731]]}, "run_times": ["r²SCAN and HSE06 on the channel's crystal in our DFT code (8 atoms): 8 s on 16 vCPUs (Intel Xeon).", "melt, quench and vibrations of the glass with PET-MAD, 6 runs (98 atoms): 853 to 956 s each on 4 vCPUs (Intel Xeon).", "r²SCAN relaxation of the glass in our DFT code, 6 runs (98 atoms): 169 to 1,075 s each on 16 vCPUs (AMD EPYC, Intel Xeon).", "levels of the glass in our DFT code, once with HSE06 and twice with dielectric-dependent PBE0, 6 runs (98 atoms): 490 to 875 s each on 16 vCPUs (AMD EPYC, Intel Xeon).", "melt and quench of the insulator on the channel with PET-MAD, 10 runs (278 atoms): 714 to 2,203 s each on 16 vCPUs (AMD EPYC, Intel Xeon).", "r²SCAN relaxation of the stack in our DFT code, 10 runs (374 atoms): 234 to 487 s each on 16 vCPUs (AMD EPYC, Intel Xeon)."]}